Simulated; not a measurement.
{"formula": "Sc3Co2Zn9", "space_group": "Immm", "property": "magnetic ground state among collinear orders", "method": {"name": "r²SCAN", "program": "dft", "known_error": "On metals of V to Ni other than oxides and halides in our tests, it told rightly whether a magnet has a net moment or is an antiferromagnet in 82 of 96, made strong magnets' net moments 14% too large on average, and gave moments to 13 of 22 that have no magnetic order. Its competing phases and elements may have used any of our builds. Put on one zero, their energies agreed within 0.13 meV per atom in nine of ten, but about one magnetic run in fifty ended in another state."}, "notes": ["The moments are spins alone, and a site's is that within a sphere whose radius is about 0.4 of its atom's shortest bond.", "r²SCAN puts the magnetic metals Cr, Fe and Co too low in energy beside many of their compounds, so one that has been made can seem unstable, most of all where that element is among its competing phases.", "Plain r²SCAN's moments in the antiferromagnetic metals that we tested were about right where the measured ones are large, but 1 to 2 μB too high where those are about 2 μB or less. Plain r²SCAN also gives moments, small or large, to many metals that have no magnetic order."], "caution": "Some of these results are doubtful; see the notes after them.", "values": {"magnetic_order": "antiferromagnetic", "kind_of_order_is_decided_in_this_method": true, "net_moment_μB_per_formula_unit": 0.0, "site_moments_μB": {"Co": [1.42, -1.42]}, "list_of_orders": [{"order": "the ground state's order (spins opposed in all of the Co–Co pairs at 2.95 Å, all at 4.20 Å, none at 6.06 Å and half at 6.26 Å)", "energy_meV_per_magnetic_atom": -12.0}, {"order": "spins opposed in none of the Co–Co pairs at 2.95 Å, all at 4.20 Å, none at 6.06 Å and half at 6.26 Å", "energy_meV_per_magnetic_atom": -9.7}, {"order": "parallel spins", "energy_meV_per_magnetic_atom": 0}, {"order": "spins opposed in none of the Co–Co pairs at 2.95 Å, none at 4.20 Å, all at 6.06 Å and half at 6.26 Å", "energy_meV_per_magnetic_atom": 3.0}]}, "structure": {"cell": {"a": 4.195, "b": 8.865, "c": 11.592}, "sites": [["Sc", "2a", 0, 0, 0], ["Sc", "4i", 0, 0, 0.3064], ["Co", "4h", 0, 0.1677, 0.5], ["Zn", "2d", 0.5, 0, 0.5], ["Zn", "8l", 0, 0.2768, 0.1267], ["Zn", "8l", 0, 0.362, 0.3457]], "relaxed_in": "r²SCAN", "starting_structure": "a calculated one from the Alexandria database"}, "ground_state": {"method": "r²SCAN", "program": "dft", "energy_above_hull_meV_per_atom": 57}, "notes_on_the_results": {"notes": ["By their coarse meshes of k-points, the list's energies can be several meV off.", "Spins are opposed in all of the Co–Co pairs at 2.97 Å and in all at 4.19 Å. The spins form (110) layers 1.3 to 2.5 Å apart, two up and two down.", "This is the lowest state found from 11 collinear starts. The list's distances and energies, per Co, are from rougher runs with fewer k-points, on the structure relaxed from parallel spins. With the two compared states relaxed and with the full k-points, this state lies 20 meV per Co below parallel spins. The list leaves out further states, from +6.1 up."]}}